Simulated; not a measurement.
{"formula": "Nb4N3", "space_group": "I4/mmm", "property": "phonon spectrum", "method": {"name": "harmonic phonons by finite displacements in r²SCAN", "program": "The DFT code for the forces and phonopy 4.13 for the interpolation, with our own scripts for the force constants and sums", "known_error": "In our tests on crystals that r²SCAN makes metals without moments, the entropy at 298 K was typically 2% from the measured one and at worst 13% too low (13 crystals), the highest optical frequency at Γ, without any longitudinal shift, typically 4% and at worst 14% (14), and the zone's boundary wasn't tested."}, "notes": ["The force constants are from frozen waves at 10 distinct wavevectors, on a superlattice that is at least 12 Å across.", "The electrons are smeared by 0.15 eV, which weakens any anomaly that comes from the Fermi surface.", "The sums over the modes are given whether or not the crystal survives to each temperature, and leave out anharmonicity, thermal expansion and the electrons' part.", "The k-points can move a metal's low modes far: in our tests a denser mesh raised one by half in one metal, and made a large imaginary one real in another.", "An instability that the Fermi surface causes between the calculated wavevectors could be missed, as could a weak one to a uniform strain.", "The Debye temperature is that of a Debye spectrum with the same mean frequency, and can lie far from the usual one, which rests on the sound waves.", "The dispersion's lines are in the reciprocal axes of the conventional cell, and run from Γ up to the wave that doubles the primitive cell. A point with * is interpolated, which is least sure for the lowest branches, and can make a real mode imaginary.", "Wavevectors q are in the reciprocal axes of the conventional cell."], "values": {"has_imaginary_modes": false, "highest_frequency_cm-1": 606, "optical_frequencies_at_gamma_cm-1": [73, 146, 150, 150, 161, 161, 197, 197, 212, 445, 445, 503, 503, 514, 514, 521, 548, 606], "frequencies_at_zone_boundary_cm-1": {"q = (1/2, 0, 1/2)": [111, 139, 145, 145, 147, 157, 173, 175, 190, 197, 223, 228, 443, 504, 507, 532, 566, 569, 574, 584, 586], "q = (1/2, 1/2, 0)": [113, 129, 140, 151, 154, 164, 170, 174, 174, 188, 255, 260, 514, 533, 549, 552, 556, 574, 578, 578, 580], "q = (0, 0, 1)": [121, 121, 131, 143, 143, 144, 144, 167, 188, 189, 189, 232, 456, 456, 504, 504, 517, 517, 551, 554, 587]}, "dispersion_cm-1": {"(ζ, 0, 0)": {"ζ = 0": [0, 0, 0, 73, 146, 150, 150, 161, 161, 197, 197, 212, 445, 445, 503, 503, 514, 514, 521, 548, 606], "ζ = 1/4*": [64, 100, 102, 129, 137, 146, 147, 161, 176, 197, 198, 217, 446, 504, 509, 516, 518, 541, 548, 557, 598], "ζ = 1/2": [118, 131, 137, 138, 156, 159, 171, 176, 182, 202, 204, 246, 444, 503, 509, 527, 542, 572, 581, 588, 591], "ζ = 3/4*": [118, 126, 131, 140, 147, 161, 170, 174, 177, 184, 203, 242, 457, 505, 514, 522, 542, 547, 553, 557, 586], "ζ = 1": [121, 121, 131, 143, 143, 144, 144, 167, 188, 189, 189, 232, 456, 456, 504, 504, 517, 517, 551, 554, 587]}, "(ζ, ζ, 0)": {"ζ = 0": [0, 0, 0, 73, 146, 150, 150, 161, 161, 197, 197, 212, 445, 445, 503, 503, 514, 514, 521, 548, 606], "ζ = 1/8*": [47, 70, 89, 106, 140, 143, 149, 161, 163, 191, 202, 213, 467, 471, 508, 522, 523, 524, 524, 547, 602], "ζ = 1/4": [89, 110, 116, 116, 145, 147, 158, 173, 177, 194, 214, 219, 505, 510, 523, 532, 542, 546, 553, 555, 591], "ζ = 3/8*": [109, 124, 132, 145, 154, 161, 162, 167, 176, 199, 239, 244, 510, 535, 540, 545, 559, 565, 566, 575, 582], "ζ = 1/2": [113, 129, 140, 151, 154, 164, 170, 174, 174, 188, 255, 260, 514, 533, 549, 552, 556, 574, 578, 578, 580]}, "(0, 0, ζ)": {"ζ = 0": [0, 0, 0, 73, 146, 150, 150, 161, 161, 197, 197, 212, 445, 445, 503, 503, 514, 514, 521, 548, 606], "ζ = 1/4*": [35, 35, 76, 104, 138, 151, 151, 161, 161, 197, 197, 205, 445, 445, 504, 504, 515, 515, 530, 557, 598], "ζ = 1/2": [68, 68, 100, 136, 150, 150, 161, 161, 174, 192, 196, 196, 447, 447, 504, 504, 516, 516, 544, 576, 578], "ζ = 3/4*": [100, 100, 116, 144, 144, 157, 157, 162, 187, 192, 192, 216, 453, 453, 504, 504, 517, 517, 552, 558, 587], "ζ = 1": [121, 121, 131, 143, 143, 144, 144, 167, 188, 189, 189, 232, 456, 456, 504, 504, 517, 517, 551, 554, 587]}}, "density_of_states": {"bin_width_cm-1": 40, "percent_of_modes": [0, 1, 6, 22, 18, 8, 2, 0, 0, 0, 0, 3, 8, 17, 14, 0]}, "mean_frequency_cm-1": 325, "mean_frequency_by_element_cm-1": {"Nb": 178, "N": 521}, "debye_temperature_of_the_mean_frequency_K": 623, "widest_gap_cm-1": 183, "branch_groups": [{"branches": 12, "range_cm-1": [0, 260], "kinetic_energy_percent": {"Nb": 96}}, {"branches": 9, "range_cm-1": [443, 606], "kinetic_energy_percent": {"N": 95}}], "zero_point_energy_meV_per_atom": 60.4, "vibrational_free_energy_meV_per_atom": {"50 K": 60, "100 K": 59, "200 K": 48, "298 K": 30, "600 K": -64, "1000 K": -244}, "vibrational_entropy_J_per_K_mol_atoms": {"50 K": 1.1, "100 K": 5.5, "200 K": 14.4, "298 K": 21.5, "600 K": 36.8, "1000 K": 49.1}, "isochoric_heat_capacity_J_per_K_mol_atoms": {"50 K": 3.4, "100 K": 9.5, "200 K": 16.1, "298 K": 19.8, "600 K": 23.4, "1000 K": 24.3}, "isochoric_specific_heat_at_298_K_J_per_g_K": 0.334, "mean_on_site_force_constant_N_per_m": {"Nb": 209, "N": 231}, "rms_displacement_along_one_axis_at_298_K_Å": {"Nb": 0.06, "N": 0.064}, "rms_displacement_along_one_axis_at_0_K_Å": {"Nb": 0.034, "N": 0.051}, "rms_displacement_by_axis_at_298_K_Å": {"Nb": {"c": 0.063, "perpendicular to c": 0.058}, "N": {"c": 0.067, "perpendicular to c": 0.062}}}, "structure": {"cell": {"a": 4.397, "c": 8.61}, "sites": [["Nb", "4c", 0, 0.5, 0], ["Nb", "4e", 0, 0, 0.2596], ["N", "2a", 0, 0, 0], ["N", "4d", 0, 0.5, 0.25]], "relaxed_in": "r²SCAN", "starting_structure": "a calculated one from the Materials Project"}, "ground_state": {"method": "r²SCAN", "program": "dft", "energy_above_hull_meV_per_atom": 80, "magnetic_order": "none"}, "notes_on_the_results": {"notes": ["The zone's boundary is listed only where a wave doubles the cell. The softest mode there has 96% of its kinetic energy on Nb. Nb moves furthest."]}, "run_times": {"this_property": ["r²SCAN single point (7 atoms, 1,024 k-points): 14 s on 4 vCPUs (AMD EPYC).", "r²SCAN single point, 45 runs: from 14 s (7 atoms, 1,024 k-points) to 3.7 min (28 atoms, 256 k-points) on 16 vCPUs, summing to 44 min.", "phonopy, phonon spectrum and thermal properties from given force constants (7 atoms): 3 s on 4 vCPUs (AMD EPYC).", "phonopy, phonon density of states from given force constants (7 atoms): 2 s on 4 vCPUs (AMD EPYC).", "phonopy, phonon dispersion from given force constants (7 atoms): 2 s on 4 vCPUs (AMD EPYC).", "Together these used 12 vCPU-hours."]}}